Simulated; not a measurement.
{"formula": "Na2ZnSiTe4", "space_group": "I-42m", "property": "relaxed structure and formation energy", "method": {"name": "r²SCAN+rVV10", "program": "dft"}, "notes": ["A learned potential took the relaxation's first steps, and DFT finished it. No distortion of lower symmetry was looked for, except any that an order of spins or orbitals brings, so the crystal may be unstable against one.", "The values with spin–orbit coupling rest on a further run, with no atom moved. All the others leave it out.", "The hull is built from a list of measured and predicted phases of these elements, in the same method. Most of those were relaxed by a learned potential and then loosely by DFT, which in a few left the potential's cell as it was.", "The formation energy is relative to bcc Na, hcp Zn, diamond Si and trigonal Te.", "Our list of phases has no other structure of this formula, so none was compared.", "Without spin–orbit coupling, a narrow gap in r²SCAN+rVV10 of a compound of Sb, Te, Hg or Tl can be too wide as well as too narrow."], "structure": {"cell": {"a": 8.121, "c": 6.765}, "sites": [["Na", "4c", 0, 0.5, 0], ["Zn", "2a", 0, 0, 0], ["Si", "2b", 0, 0, 0.5], ["Te", "8i", 0.1725, 0.1725, 0.2662]], "relaxed_in": "r²SCAN+rVV10", "before_relaxation": {"source": "a calculated one, made by putting other elements into a structure from the Materials Project or the Crystallography Open Database and relaxing it with the learned potential PET-OMat", "space_group": "I-42m", "cell": {"a": 8.242, "c": 6.864}, "sites": [["Na", "4c", 0, 0.5, 0], ["Zn", "2a", 0, 0, 0], ["Si", "2b", 0, 0, 0.5], ["Te", "8i", 0.1712, 0.1712, 0.2677]]}}, "values": {"formation_energy_eV_per_atom": -0.607, "energy_above_hull_meV_per_atom": 29, "cohesive_energy_eV_per_atom": 2.95, "band_gap_eV": 0.77, "gap_is_direct": false, "least_direct_gap_eV": 0.8, "density_g_per_cm3": 4.84, "volume_Å3_per_atom": 27.88, "magnetic_order": "none", "formation_energy_with_spin_orbit_eV_per_atom": -0.6, "band_gap_with_spin_orbit_eV": 0.7, "least_direct_gap_with_spin_orbit_eV": 0.8, "dimensions_of_bonding": 3, "is_polar": false, "nearest_neighbours_Å": {"Si–Te": 2.53, "Zn–Te": 2.68, "Na–Na": 3.38}, "neighbours": {"Na": "2 Na at 3.38 Å and 8 Te (4 at 3.40 and 4 at 3.50 Å)", "Zn": "4 Te at 2.68 Å [ZnTe₄ tetrahedron, angles 95 to 117°]", "Si": "4 Te at 2.53 Å [SiTe₄ tetrahedron, angles 103 to 113°]", "Te": "1 Si at 2.53 Å, 1 Zn at 2.68 Å (Si–Te–Zn 81°) and 4 Na (2 at 3.40 and 2 at 3.50 Å)"}, "shortest_distances_of_other_pairs_Å": {"Zn–Si": 3.38}, "lowest_mixture_of_other_formulas": [{"formula": "Na4Si2Te5", "space_group": "P-1", "share_of_atoms": 0.625, "formation_energy_eV_per_atom": -0.73, "structure_is_by_analogy": true}, {"formula": "ZnTe", "space_group": "F-43m", "share_of_atoms": 0.25, "formation_energy_eV_per_atom": -0.534, "structure_is_from": "the Materials Project"}, {"formula": "NaTe3", "space_group": "P-3c1", "share_of_atoms": 0.091, "formation_energy_eV_per_atom": -0.471, "structure_is_from": "the Materials Project"}, {"formula": "SiTe2", "space_group": "P2_1/c", "share_of_atoms": 0.034, "formation_energy_eV_per_atom": -0.082, "structure_is_by_analogy": true}], "energy_above_that_mixture_meV_per_atom": 29}, "notes_on_the_results": {"notes": ["Through its 8 Te, Na shares faces with 2 Na, edges with 4 Na, 2 Zn and 2 Si, and corners with 8 Na, 4 Zn and 4 Si. Through its 4 Te, Zn shares edges with 4 Na and 2 Si, and corners with 8 Na. Through its 4 Te, Si shares edges with 4 Na and 2 Zn, and corners with 8 Na.", "No moments survive from a start with parallel spins.", "The band gap is indirect, from a point near k = (0.27, 0.27, 0) to the zone-boundary point k = (1, 0, 0). The least direct gap lies at the zone-boundary point k = (1, 0, 0). Here k is in the reciprocal axes of the conventional cell."], "on_the_method": {"known_error": "On compounds with a large volume per atom in our tests, it missed measured formation enthalpies by 0.06 eV per atom and volumes by 1.7% on average. Its competing phases and elements may have used any of our builds. Put on one zero, their energies agreed within 0.13 meV per atom in nine of ten, but about one magnetic run in fifty ended in another state."}}, "run_times": {"relaxation_and_ground_state": ["The learned potential PET-MAD, first guess at the structure, which DFT may not use (8 atoms): 11 s on 4 vCPUs (Intel Xeon).", "r²SCAN+rVV10 single point, 3 runs (8 atoms): from 8 s (192 k-points) to 10 s (45 k-points) on 4 vCPUs, summing to 28 s.", "r²SCAN+rVV10 relaxation (8 atoms, 45 k-points, 5 steps): 12 s on 4 vCPUs (Intel Xeon 6975P-C).", "r²SCAN+rVV10 single point with band energies (8 atoms, 5×5×5 k-mesh, bands at 59 k-points): 14 s on 4 vCPUs (AMD EPYC 9R45).", "r²SCAN+rVV10 single point with band energies (8 atoms, 5×5×5 k-mesh, bands at 16 k-points): 7 s on 16 vCPUs (AMD EPYC).", "r²SCAN+rVV10+SOC single point with band energies (8 atoms, 45 k-points, bands at 8 k-points): 31 s on 4 vCPUs (Intel Xeon Platinum 8488C).", "Together these used 8.3 vCPU-minutes."]}}